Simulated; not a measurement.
{"formula": "KNa4H5", "space_group": "C2/m", "property": "Bader charges", "method": {"name": "r²SCAN, with Bader's analysis of the density", "program": "our DFT code", "known_error": "In our tests on over 100 crystals, our DFT code's and VASP's mean charges of an element differed by 0.01 e in the median, and by about 0.3 e at most, in perchlorates, where our DFT code's match a calculation with all the electrons."}, "notes": ["A Bader charge is not an oxidation state: in a salt it's usually smaller, and in an alloy it also counts how the atoms share the space.", "Our own script averages the atoms' charges, and gives any maximum of the density on a bond between two like atoms of a non-metal or metalloid to those atoms.", "The remaining notes are on the crystal's structure and ground state.", "The gap in r²SCAN is typically 20 to 30% too narrow, by our tests."], "structure": {"cell": {"a": 11.671, "b": 3.496, "c": 8.732, "beta": 119.1}, "sites": [["K", "2a", 0, 0, 0], ["Na", "4i", 0.192, 0, 0.788], ["Na", "4i", 0.3974, 0, 0.5889], ["H", "2c", 0, 0, 0.5], ["H", "4i", 0.2079, 0, 0.3153], ["H", "4i", 0.3925, 0, 0.1213]], "relaxed_in": "r²SCAN", "starting_structure": "a calculated one from the Alexandria database"}, "values": {"mean_charges_e": {"K": 0.75, "Na": 0.83, "H": -0.82}, "mean_basin_volumes_Å3": {"K": 21.2, "Na": 10.3, "H": 18.7}}, "ground_state": {"method": "r²SCAN", "program": "our DFT code", "energy_above_hull_meV_per_atom": 26, "magnetic_order": "none"}, "run_times": {"this_property": ["Our DFT code, r²SCAN single point with Bader charges (10 atoms, 288 k-points): 14 s on 4 vCPUs (Intel Xeon)."]}}